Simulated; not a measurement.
{"formula": "AgInTe0.5Se1.5", "space_group": "I-42d", "property": "random alloy", "of": {"alloy": "AgIn(Te1-xSex)2", "x": 0.75}, "method": {"name": "r²SCAN+rVV10 on a special quasirandom cell of 80 atoms, at 0 K and without the entropy of mixing; the gap is HSE06's without spin–orbit coupling, self-consistent on one k-point, plus what a dense mesh adds in the end members, and with degenerate band edges averaged", "program": "The DFT code, and icet 4.0 for the arrangement", "known_error": "In our tests on 14 alloys of tetrahedral semiconductors, the gap (with spin–orbit coupling, where that was calculated) was on average 0.2 eV narrower than the measured one (mostly at low temperature); outside the nitrides the bowing was on average 0.1 eV off, and usually too small; and six alloys' interaction parameters lay on average 0.03 eV from those fitted to phase diagrams, usually above."}, "notes": ["The distances are means over each shared site's 4 nearest atoms.", "The formation energy is relative to fcc Ag, fcc In, trigonal Se and trigonal Te."], "values": {"band_gap_eV": 0.89, "band_gap_with_spin_orbit_eV": null, "gap_type": "direct", "valence_top_at": "Γ", "conduction_bottom_at": "Γ", "bowing_at_this_x_eV": 0.28, "end_members_gaps_in_this_structure_eV": {"AgInTe2": 0.99, "AgInSe2": 0.93}, "mixing_energy_meV_per_atom": 6.5, "interaction_parameter_eV_per_shared_site": 0.069, "formation_energy_eV_per_atom": -0.449, "density_g_per_cm3": 5.81, "volume_Å3_per_atom": 28.94, "volume_above_vegards_law_percent": -0.2, "mean_nearest_neighbour_distances_Å": {"Ag–Te": 2.77, "Ag–Se": 2.64, "In–Te": 2.78, "In–Se": 2.61}}, "structure": {"cell": {"a": 6.204, "c": 12.032}, "sites": [["Ag", "4a", 0, 0, 0], ["In", "4b", 0, 0, 0.5], [{"Te": 0.25, "Se": 0.75}, "8d", 0.2527, 0.25, 0.125]], "relaxed_in": "r²SCAN+rVV10", "starting_structure": "one between the relaxed AgInTe2 and AgInSe2, both begun in the structure of AgInTe2, which is a measured one from the Crystallography Open Database"}, "ground_state": {"method": "r²SCAN+rVV10", "program": "dft", "energy_above_hull_meV_per_atom": 8}, "notes_on_the_results": {"notes": ["The gap with spin–orbit coupling has no value, since the coupling may have inverted r²SCAN+rVV10's bands, whose gap is 0.38 eV without it. Taken as it stands, the coupling's change of −0.08 eV would give 0.81 eV.", "The structure is the supercell's average, in AgInTe2's symmetry, and the atoms lie up to 0.34 Å from its sites. A learned potential took the relaxation's first steps, and DFT finished it.", "The AgIn₅Se₈ on the hull lies 6 meV per atom below a measured form, which is in space group P-42m (COD 1509418)."]}, "run_times": {"this_property": ["r²SCAN+rVV10 single point, 4 runs (8 atoms): from 6 s (32 k-points, spin-polarised) to 13 s (128 k-points) on 4 vCPUs, summing to 37 s.", "r²SCAN+rVV10 relaxation (8 atoms, 75 k-points, 4 steps): 10 s on 4 vCPUs (AMD EPYC 9R45).", "r²SCAN+rVV10 single point with band energies, 2 runs (8 atoms, 5×5×5 k-mesh): 11 s (bands at 3 k-points) and 65 s (bands at 61 k-points) on 4 vCPUs.", "r²SCAN+rVV10+SOC single point with band energies, 2 runs (8 atoms, 75 k-points): 10 s (bands at 9 k-points) and 49 s (with a search for the band edges over many further k-points) on 16 vCPUs.", "The learned potential PET-MAD, first guess at the structure, which DFT may not use (8 atoms): 13 s on 4 vCPUs (AMD EPYC).", "r²SCAN+rVV10 single point, 7 runs (8 atoms): from 7 s (75 k-points, light settings) to 24 s (80 k-points) on 4 vCPUs, summing to 1.8 min.", "r²SCAN+rVV10 relaxation (8 atoms, 75 k-points, 5 steps): 14 s on 4 vCPUs (Intel Xeon).", "r²SCAN+rVV10 relaxation (80 atoms, 2×2×2 k-mesh, 5 steps): 69 s on 16 vCPUs (AMD EPYC).", "r²SCAN+rVV10 single point with band energies, 5 runs (8 atoms): from 8 s (10 k-points, bands at 1 k-point) to 30 s (5×5×5 k-mesh, bands at 70 k-points) on 4 vCPUs, summing to 68 s.", "r²SCAN+rVV10 single point with band energies (80 atoms, 1 k-point, bands at 1 k-point): 14 s on 16 vCPUs (AMD EPYC).", "The learned potential PET-MAD, relaxations of the shaken end members, with the choice of their supercell (80 atoms): 50 s on 4 vCPUs (AMD EPYC).", "HSE06 single point with band energies, 4 runs (8 atoms, bands at 1 k-point): from 16 s (10 k-points) to 36 s (75 k-points) on 16 vCPUs, summing to 89 s.", "icet and the learned potential PET-MAD, search for a special quasirandom structure, and its relaxation to start DFT from (80 atoms): 36 s on 4 vCPUs (AMD EPYC).", "r²SCAN+rVV10+SOC single point with band energies, 2 runs (8 atoms, 10 k-points, bands at 1 k-point): 20 to 27 s each on 4 vCPUs.", "r²SCAN+rVV10+SOC single point with band energies (80 atoms, 1 k-point, bands at 1 k-point): 3.0 min on 16 vCPUs (Intel Xeon).", "HSE06 single point with unfolded bands (80 atoms, 1 k-point, bands at 1 k-point): 19 min on 32 vCPUs (Intel Xeon).", "Together these used 13 vCPU-hours.", "Of these, the runs added for a random alloy's supercell (methods run: r²SCAN+rVV10, a learned potential, HSE06, r²SCAN+rVV10+SOC) used 12 vCPU-hours.", "A calculation may also rest on runs that weren't added for it.", "Its runs, timed or not, include those on its pure end members."]}}